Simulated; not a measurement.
{"formula": "C10H8Cl2Fe", "space_group": "C2/c", "property": "Bader charges", "method": {"name": "r²SCAN+rVV10, with Bader's analysis of the density", "program": "our DFT code", "known_error": "In our tests on over 100 crystals, our DFT code's and VASP's mean charges of an element differed by 0.01 e in the median, and by about 0.3 e at most, in perchlorates, where our DFT code's match a calculation with all the electrons."}, "notes": ["Sites are numbered by element in the order of the structure's list, and are given only where an element's atoms differ by 0.05 e or more.", "A Bader charge is not an oxidation state: in a salt it's usually smaller, and in an alloy it also counts how the atoms share the space.", "Our own script averages the atoms' charges, and gives any maximum of the density on a bond between two like atoms of a non-metal or metalloid to those atoms.", "The remaining notes are on the crystal's structure and ground state.", "In a crystal of molecules, the gap in r²SCAN+rVV10 was typically 35 to 45% narrower than by G₀W₀ in our tests."], "structure": {"cell": {"a": 13.301, "b": 7.305, "c": 9.571, "beta": 110.13}, "sites": [["Fe", "4e", 0, 0.2061, 0.25], ["C", "8f", 0.0926, 0.2542, 0.4652], ["C", "8f", 0.1033, 0.0688, 0.4254], ["C", "8f", 0.1243, 0.3665, 0.3658], ["C", "8f", 0.1409, 0.0688, 0.3024], ["C", "8f", 0.1536, 0.254, 0.2644], ["H", "8f", 0.0654, 0.3029, 0.5527], ["H", "8f", 0.0838, 0.0506, 0.9775], ["H", "8f", 0.1544, 0.0504, 0.7445], ["H", "8f", 0.1788, 0.3018, 0.175], ["Cl", "8f", 0.1329, 0.3979, 0.8734]], "relaxed_in": "r²SCAN+rVV10", "starting_structure": "a measured one from the Crystallography Open Database"}, "values": {"mean_charges_e": {"Fe": 0.82, "C": -0.11, "H": 0.09, "Cl": -0.25}, "charges_of_unlike_sites_e": {"C1": -0.12, "C2": -0.14, "C3": -0.02, "C4": -0.13, "C5": -0.12}, "mean_basin_volumes_Å3": {"Fe": 10.2, "C": 10.1, "H": 6.1, "Cl": 29.0}}, "ground_state": {"method": "r²SCAN+rVV10", "program": "our DFT code", "energy_above_hull_meV_per_atom": 284, "magnetic_order": "none"}, "run_times": {"this_property": ["Our DFT code, r²SCAN+rVV10 single point with Bader charges (42 atoms, 100 k-points): 26 s on 16 vCPUs (AMD EPYC)."]}}